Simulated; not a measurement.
{"formula": "MgHfPt4Si2", "space_group": "Amm2", "property": "plasma frequency and Fermi velocity", "method": {"name": "r²SCAN", "program": "The DFT code and BoltzTraP2 26.3.1", "known_error": "In our tests on 28 metals, its plasma frequencies missed the measured ones by 13% in the median and were mostly too high, most of all in the magnets Fe and FeSn, at 1.7 and 2.6 times the measured."}, "notes": ["BoltzTraP2 interpolated the bands from 283 irreducible k-points. The sums over the Fermi surface are at 300 K, without spin–orbit coupling. The plasma frequency is Drude's, unscreened. All electrons are taken to have one mean free path λ, which isn't calculated. Correlations that make electrons heavier are left out."], "structure": {"cell": {"a": 6.956, "b": 3.646, "c": 9.935}, "sites": [["Mg", "2a", 0, 0, 0], ["Hf", "2b", 0.5, 0, 0.0872], ["Pt", "4c", 0.2055, 0, 0.6769], ["Pt", "4c", 0.2969, 0, 0.4011], ["Si", "2a", 0, 0, 0.2749], ["Si", "2b", 0.5, 0, 0.8075]], "relaxed_in": "r²SCAN", "starting_structure": "a calculated one from the Open Quantum Materials Database"}, "values": {"plasma_frequency_eV": 3.61, "rms_fermi_velocity_1e5_m_per_s": 6.11, "resistivity_times_mean_free_path_1e-16_ohm_m2": 24.6, "lowest_plasma_frequency_eV": 2.61, "highest_plasma_frequency_eV": 5.03, "resistivity_times_mean_free_path_along_best_axis_1e-16_ohm_m2": 13.1, "resistivity_times_mean_free_path_along_worst_axis_1e-16_ohm_m2": 47.6}, "ground_state": {"method": "r²SCAN", "program": "dft", "energy_above_hull_meV_per_atom": 28, "magnetic_order": "none"}, "notes_on_the_results": {"notes": ["The plasma frequency is 5.03 eV along b, 2.63 along c and 2.61 along a, with a root mean square of 3.61. On their own k-mesh, these sums have 0.21 states per eV and atom at the Fermi level.", "The resistivity times λ is 13.1 × 10⁻¹⁶ Ω m² along b, 41.0 along c and 47.6 along a, with a harmonic mean of 24.6."]}, "run_times": {"this_property": ["r²SCAN single point with band energies (8 atoms, 384 k-points, bands at 120 k-points): 37 s on 4 vCPUs (Intel Xeon).", "r²SCAN single point with band energies, 2 runs (8 atoms, 384 k-points): 14 s (bands at 283 k-points) and 22 s (bands at 320 k-points) on 16 vCPUs (AMD EPYC).", "BoltzTraP2, band interpolation and Boltzmann transport, 2 runs (8 atoms, 4 bands): 4 s (120 irreducible k-points) and 4 s (283 irreducible k-points) on 4 vCPUs (AMD EPYC).", "Together these used 13 vCPU-minutes."]}}